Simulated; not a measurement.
{"formula": "Tl4Sm3DyS8", "space_group": "R-3m", "property": "effective masses", "method": {"name": "r²SCAN+rVV10 without spin–orbit coupling or phonons, as the bare bands' conductivity masses, averaged over each edge's carriers at 300 K", "program": "Our DFT code and BoltzTraP2 26.3.1", "known_error": "We have no test with 4f electrons in the core, and in our tests against HSE06 with spin–orbit coupling, r²SCAN's mean masses were 8% off for the electrons of 12 semiconductors and 13% off for the holes of nine, which were mostly too light."}, "notes": ["A carrier's mass is the harmonic mean over directions.", "The distance to the next band is the least at one k-point, among the states within 0.1 eV of the edge.", "Real 4f levels, which are left out, can lie within the gap, and then take the place of a band edge.", "The calculated cell is nearly 4 copies of a smaller one. That folds the bands, so the next band can be the same one, brought from another wavevector.", "The remaining notes are on the crystal's structure and ground state.", "Sm and Dy are calculated as trivalent, with their 4f electrons held in the core, so those moments and levels are left out. Their PAW files are pslibrary's, regenerated with an added f projector that was set by agreement with VASP.", "Sm's empty 4f level may really lie below the conduction band, and narrow the gap.", "The gap in r²SCAN+rVV10 is typically 20 to 30% too narrow, by our tests.", "The ground state's values with spin–orbit coupling are our DFT code's without it, plus the changes that VASP finds in r²SCAN, since our DFT code can't add it with our PAW files that hold 4f electrons in the core."], "structure": {"cell": {"a": 8.114, "c": 22.34}, "sites": [["Tl", "3a", 0, 0, 0], ["Tl", "9e", 0.5, 0, 0], ["Sm", "9d", 0.5, 0, 0.5], ["Dy", "3b", 0, 0, 0.5], ["S", "6c", 0, 0, 0.2351], ["S", "18h", 0.1641, 0.8359, 0.5676]], "relaxed_in": "r²SCAN+rVV10", "starting_structure": "a calculated one from the Alexandria database"}, "values": {"electron_mass_mₑ": 1.1, "electron_masses_by_direction_mₑ": {"in the ab plane": 0.8, "along c": 7.0}, "electron_density_of_states_mass_mₑ": 1.5, "effective_density_of_conduction_states_at_300_K_per_cm3": 4.7e+19, "distance_to_the_next_conduction_band_eV": 0.05, "hole_mass_mₑ": 0.36, "hole_masses_by_direction_mₑ": {"in the ab plane": 0.54, "along c": 0.21}, "hole_density_of_states_mass_mₑ": 0.38, "effective_density_of_valence_states_at_300_K_per_cm3": 5.9e+18, "distance_to_the_next_valence_band_eV": 0.68}, "ground_state": {"method": "r²SCAN+rVV10", "program": "our DFT code", "energy_above_hull_meV_per_atom": 2, "magnetic_order_without_4f_moments": "none"}, "run_times": {"this_property": ["Our DFT code, r²SCAN+rVV10 single point with band energies, 6 runs (16 atoms, 25 k-points): from 7 s (bands at 19 k-points) to 27 s (bands at 320 k-points) on 16 vCPUs (Intel Xeon), summing to 1.9 min.", "BoltzTraP2, band interpolation and Boltzmann transport (16 atoms, 7 bands, 409 irreducible k-points): 12 s on 4 vCPUs (AMD EPYC).", "Together these used 32 vCPU-minutes."]}}